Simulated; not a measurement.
{"formula": "Cd4OF6", "space_group": "P4_2/nmc", "property": "Bader charges", "method": {"name": "r²SCAN, with Bader's analysis of the density", "program": "our DFT code", "known_error": "In our tests on over 100 crystals, our DFT code's and VASP's mean charges of an element differed by 0.01 e in the median, and by about 0.3 e at most, in perchlorates, where our DFT code's match a calculation with all the electrons."}, "notes": ["A Bader charge is not an oxidation state: in a salt it's usually smaller, and in an alloy it also counts how the atoms share the space.", "Our own script averages the atoms' charges, and gives any maximum of the density on a bond between two like atoms of a non-metal or metalloid to those atoms.", "The remaining notes are on the crystal's structure and ground state.", "The gap of an oxide of Zn, Cd, In or tetravalent Sn in r²SCAN is often half the real one."], "caution": "The crystal's structure or ground state is in some doubt; see the notes after the results.", "values": {"mean_charges_e": {"Cd": 1.46, "O": -1.2, "F": -0.77}, "mean_basin_volumes_Å3": {"Cd": 14.5, "O": 15.1, "F": 13.2}}, "structure": {"origin_choice": 2, "cell": {"a": 7.508, "c": 5.411}, "sites": [["Cd", "8g", 0.25, 0.002, 0.053], ["O", "2a", 0.75, 0.25, 0.75], ["F", "4d", 0.25, 0.25, 0.3232], ["F", "8f", 0.5372, 0.4628, 0.25]], "relaxed_in": "r²SCAN", "starting_structure": "a measured one from the Crystallography Open Database"}, "ground_state": {"method": "r²SCAN", "program": "our DFT code", "energy_above_hull_meV_per_atom": 0, "magnetic_order": "none"}, "notes_on_the_results": {"notes": ["The remaining notes are on the crystal's structure and ground state.", "Learned potentials relaxed some other structures of this formula and put them higher, and DFT didn't calculate them, so one may still be lower."]}, "run_times": {"this_property": ["Our DFT code, r²SCAN single point with Bader charges (22 atoms, 175 k-points): 43 s on 4 vCPUs (AMD EPYC)."]}}